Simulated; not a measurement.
{"formula": "La2Pd6Sb3", "space_group": "P-62m", "property": "Mössbauer parameters", "of": {"nucleus": "121Sb"}, "method": {"name": "r²SCAN", "program": "dft", "known_error": "In our tests its isomer shifts missed 16 measured ones by 0.5 mm/s on average, and its quadrupole couplings missed 83 measured ones of various elements, three of them Sb's, by 10% in the median."}, "notes": ["The parameters are for atoms at rest. Velocities are for the γ ray of 37.13 keV. The coupling is eQVzz, for the ground level's tabulated quadrupole moment Q of −543 mb (Stone, IAEA, INDC(NDS)-0833, 2021).", "The isomer shift is against InSb, from the density at the nucleus by a straight line that is fitted to the measured shifts of 16 sites. In our tests that line put InSb itself at +0.47 mm/s, and not at zero. How well it ranks similar crystals hasn't been tested.", "Spin–orbit coupling is left out, which can move the gradients at and beside Sb. In our tests it moved some heavy elements' by next to nothing, and Bi's in Bi₂Se₃ by over half.", "Where the asymmetry is near 1, the signs and Vzz's axis say little."], "structure": {"cell": {"a": 7.793, "c": 4.557}, "sites": [["La", "2c", "1/3", "2/3", 0], ["Pd", "3f", 0.2018, 0, 0], ["Pd", "3g", 0.7019, 0, 0.5], ["Sb", "3g", 0.3671, 0, 0.5]], "relaxed_in": "r²SCAN", "starting_structure": "a guess, made by putting other elements into a known structure and scaling its cell"}, "values": {"sites": {"Sb": {"isomer_shift_mm_per_s": 1.82, "quadrupole_coupling_mm_per_s": 1.31, "Vzz_1e21_V_per_m2": -2.99, "asymmetry": 0.94, "Vzz_axis": "at right angles to c"}}}, "ground_state": {"method": "r²SCAN", "program": "dft", "energy_above_hull_meV_per_atom": 76, "magnetic_order": "none"}, "notes_on_the_results": {"notes": ["By Löwdin's projections, Sb's valence shell holds 1.50 s and 3.56 p electrons, of which the p orbital along the axis of Vzz holds 1.21 electrons, and the two across it 1.18 each on average. These counts move charge from anions to cations, so they compare only between sites with like neighbours, and to about 0.03 electron. In our tests an imbalance of under 0.2 electron followed the gradient poorly. In a few test crystals an s electron was worth about −19 mm/s of shift, and a p electron +1."]}, "run_times": {"this_property": ["r²SCAN single point with electric field gradients, 2 runs (11 atoms): 59 s (539 k-points) and 83 s (896 k-points) on 4 vCPUs (Intel Xeon).", "r²SCAN single point (11 atoms, 539 k-points): 1.9 min on 4 vCPUs (Intel Xeon).", "Together these used 17 vCPU-minutes."]}}